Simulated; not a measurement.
{"formula": "CaRhIn", "space_group": "Pnma", "property": "vacancy", "of": {"defect": "In vacancy", "ends_as": "Rh on In's site beside a vacancy of Rh", "charge": 0}, "method": {"name": "r²SCAN supercell, relaxed in a fixed cell", "program": "dft", "known_error": "In 25 pure metals the vacancy's energy was 0.3 eV from the measured one on average and up to 1.1 eV off; no alloy or metallic compound was checked, and of magnetic compounds only two oxides, whose O vacancies were 0.3 and 0.9 eV too high."}, "notes": ["It is in a supercell of 48 atoms that repeats every 11.0 Å.", "In the compound the chemical potential of In is at most its element's, and wherever it is lower, the vacancy costs less by as much."], "values": {"formation_energy_with_its_atom_put_in_its_element_eV": 2.24, "the_same_with_no_atom_moved_eV": 2.69, "element_as": "tetragonal In (space group I4/mmm)", "change_of_net_moment_muB": 0.0}, "structure": {"cell": {"a": 7.303, "b": 4.339, "c": 8.254}, "sites": [["Ca", "4c", 0.0246, 0.25, 0.1766], ["Rh", "4c", 0.2786, 0.25, 0.8772], ["In", "4c", 0.1507, 0.25, 0.5669]], "relaxed_in": "r²SCAN", "starting_structure": "a calculated one from the Materials Project"}, "ground_state": {"method": "r²SCAN", "program": "dft", "energy_above_hull_meV_per_atom": 0, "magnetic_order": "none"}, "notes_on_the_results": {"notes": ["Relaxing moves the nearest atoms: 4 Rh by between 2.44 Å inwards and 0.10 Å outwards. That counts only the distance from the site, and the whole move is up to 2.87 Å. One Rh atom moves into the empty site and leaves its own, so the defect is an antisite beside a vacancy of Rh. The distances that shorten by 0.4 Å or more, to under 3.6 Å, are 2 Rh–Rh from 4.36 to 2.59 Å, 1 Rh–Rh from 4.68 to 2.62 Å, 1 Ca–Rh from 5.97 to 3.06 Å, 1 Ca–Rh from 4.10 to 3.23 Å, 1 In–Rh from 5.14 to 2.98 Å and 1 Ca–Rh from 5.33 to 3.39 Å.", "A learned potential (PET-OMat) gave DFT its first guess. It also pushed the atoms around this vacancy to look for other minima, and the lowest that it reached in that way led DFT to the form that counts. Such a search can miss a still lower one. Also relaxed: the same site from its first guess, 0.30 eV higher (its largest move is Ca's 0.15 Å). That comparison is only on the relaxation's coarser k-points."]}, "run_times": {"this_property": ["The learned potential PET-OMat, relaxations of a supercell with a vacancy (47 atoms, 1 defect position): 34 s on 16 vCPUs (AMD EPYC).", "r²SCAN relaxation in a fixed cell, 3 runs (16 k-points): from 40 s (47 atoms, 4 steps) to 62 s (47 atoms, 5 steps) on 16 vCPUs (AMD EPYC), summing to 2.6 min.", "r²SCAN single point, 7 runs: from 16 s (12 atoms, 512 k-points) to 3.5 min (47 atoms, 128 k-points) on 16 vCPUs (AMD EPYC), summing to 9.2 min.", "r²SCAN single point (12 atoms, 64 k-points): 14 s on 4 vCPUs (AMD EPYC).", "Together these used 3.3 vCPU-hours.", "Its runs, timed or not, include those on the perfect crystal, but not any shared ones behind its element's energy."]}}